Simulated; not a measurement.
{"formula": "LuPtBi", "space_group": "F-43m", "property": "cell", "units": {"volume": "Å³ per atom", "a": "Å"}, "notes": ["A calculated cell leaves out zero-point and thermal expansion, unless its method names them.", "The starting structure is a calculated one from the Materials Project, with 3 atoms in the primitive cell.", "A method without structure_from relaxed the crystal itself. Its time sums all of its runs on this crystal, with any search of magnetic orders. A method with structure_from starts from that ground state, whose runs its time leaves out, and so does one with relaxed_again_from, which then relaxes the crystal by its own method. Runs on elements and free atoms, which many crystals share, are mostly left out too. Machines differ, so like runs' times can differ severalfold. K-points are counted before symmetry."], "calculated": {"the local density approximation": [{"method": "LDA", "program": "our DFT code", "values": {"volume": 23.09, "a": 6.519}, "vCPU_hours": 0.087, "longest_run": "Our DFT code, LDA single point with band energies (3 atoms, 9×9×9 k-mesh, bands at 333 k-points): 14 s on 4 vCPUs (AMD EPYC)"}], "GGAs": [{"method": "AM05", "program": "VASP 6.6.1", "values": {"volume": 23.76, "a": 6.582}}, {"method": "BLYP", "program": "our DFT code", "values": {"volume": 26.19, "a": 6.799}, "vCPU_hours": 0.074, "longest_run": "Our DFT code, BLYP single point with band energies (3 atoms, 8×8×8 k-mesh, bands at 299 k-points): 14 s on 4 vCPUs (AMD EPYC)"}, {"method": "PBE", "program": "our DFT code", "values": {"volume": 24.84, "a": 6.68}, "vCPU_hours": 0.079, "longest_run": "Our DFT code, PBE relaxation (3 atoms, 14×14×14 k-mesh, 3 steps): 11 s on 4 vCPUs (AMD EPYC)"}, {"method": "PBEsol", "program": "our DFT code", "values": {"volume": 23.74, "a": 6.58}, "vCPU_hours": 0.076, "longest_run": "Our DFT code, PBEsol single point with band energies (3 atoms, 9×9×9 k-mesh, bands at 333 k-points): 14 s on 4 vCPUs (AMD EPYC)"}, {"method": "revPBE", "program": "our DFT code", "values": {"volume": 25.3, "a": 6.721}, "vCPU_hours": 0.083, "longest_run": "Our DFT code, revPBE relaxation (3 atoms, 14×14×14 k-mesh, 3 steps): 16 s on 4 vCPUs (AMD EPYC)"}, {"method": "RPBE", "program": "our DFT code", "values": {"volume": 25.48, "a": 6.737}, "vCPU_hours": 0.076, "longest_run": "Our DFT code, RPBE single point with band energies (3 atoms, 8×8×8 k-mesh, bands at 299 k-points): 13 s on 4 vCPUs (AMD EPYC)"}], "GGAs with dispersion forces": [{"method": "BEEF-vdW", "program": "VASP 6.6.1", "values": {"volume": 25.38, "a": 6.728}}, {"method": "optB86b-vdW", "program": "VASP 6.6.1", "values": {"volume": 24.23, "a": 6.625}}, {"method": "optB88-vdW", "program": "VASP 6.6.1", "values": {"volume": 24.71, "a": 6.668}}, {"method": "PBE+D3", "program": "our DFT code", "values": {"volume": 23.92, "a": 6.597}, "vCPU_hours": 0.09, "longest_run": "Our DFT code, PBE+D3 single point with band energies (3 atoms, 9×9×9 k-mesh, bands at 333 k-points): 14 s on 4 vCPUs (AMD EPYC)"}, {"method": "rev-vdW-DF2", "program": "VASP 6.6.1", "values": {"volume": 24.34, "a": 6.635}}, {"method": "revPBE+D3", "program": "our DFT code", "values": {"volume": 23.59, "a": 6.566}, "vCPU_hours": 0.079, "longest_run": "Our DFT code, revPBE+D3 single point with band energies (3 atoms, 9×9×9 k-mesh, bands at 333 k-points): 14 s on 4 vCPUs (AMD EPYC)"}, {"method": "rVV10", "program": "VASP 6.6.1", "values": {"volume": 25.49, "a": 6.738}}, {"method": "vdW-DF-cx", "program": "VASP 6.6.1", "values": {"volume": 23.88, "a": 6.592}}, {"method": "vdW-DF2", "program": "VASP 6.6.1", "values": {"volume": 27.17, "a": 6.882}}, {"method": "vdW-DF3-opt2", "program": "VASP 6.6.1", "values": {"volume": 24.26, "a": 6.627}}], "meta-GGAs": [{"method": "LAK", "program": "VASP 6.6.1", "values": {"volume": 25.44, "a": 6.734}}, {"method": "MS2", "program": "VASP 6.6.1", "values": {"volume": 23.67, "a": 6.573}}, {"method": "OFR2", "program": "VASP 6.6.1", "values": {"volume": 23.76, "a": 6.581}}, {"method": "r²SCAN", "program": "our DFT code", "values": {"volume": 24.19, "a": 6.621}, "vCPU_hours": 0.1, "longest_run": "Our DFT code, r²SCAN single point with band energies (3 atoms, 9×9×9 k-mesh, bands at 333 k-points): 16 s on 4 vCPUs (AMD EPYC)"}, {"method": "r²SCAN", "program": "VASP 6.6.1", "values": {"volume": 24.27, "a": 6.629}}, {"method": "r²SCAN+D3", "program": "our DFT code", "values": {"volume": 23.8, "a": 6.586}, "vCPU_hours": 0.087, "longest_run": "Our DFT code, r²SCAN+D3 single point with band energies (3 atoms, 9×9×9 k-mesh, bands at 333 k-points): 16 s on 4 vCPUs (AMD EPYC)"}, {"method": "r²SCAN+D4", "program": "our DFT code", "values": {"volume": 23.98, "a": 6.602}, "vCPU_hours": 0.091, "longest_run": "Our DFT code, r²SCAN+D4 relaxation (3 atoms, 14×14×14 k-mesh, 3 steps): 14 s on 4 vCPUs (AMD EPYC)"}, {"method": "r²SCAN+rVV10", "program": "our DFT code", "values": {"volume": 23.85, "a": 6.59}, "vCPU_hours": 0.1, "longest_run": "Our DFT code, r²SCAN+rVV10 single point with band energies (3 atoms, 9×9×9 k-mesh, bands at 333 k-points): 16 s on 4 vCPUs (AMD EPYC)"}, {"method": "SCAN", "program": "VASP 6.6.1", "values": {"volume": 23.6, "a": 6.567}}], "hybrid functionals": [{"method": "B3LYP", "program": "our DFT code", "values": {"volume": 25.33, "a": 6.724}, "vCPU_hours": 0.93, "longest_run": "Our DFT code, B3LYP relaxation (3 atoms, 7×7×7 k-mesh, 5 steps): 83 s on 16 vCPUs (AMD EPYC)"}, {"method": "HSE06", "program": "our DFT code", "values": {"volume": 24.19, "a": 6.621}, "vCPU_hours": 1.2, "longest_run": "Our DFT code, HSE06 single point (3 atoms, 7×7×7 k-mesh): 80 s on 16 vCPUs (Intel Xeon)"}, {"method": "HSE06+D3", "program": "our DFT code", "values": {"volume": 22.99, "a": 6.51}, "vCPU_hours": 0.82, "longest_run": "Our DFT code, HSE06+D3 relaxation (3 atoms, 7×7×7 k-mesh, 5 steps): 66 s on 16 vCPUs (AMD EPYC)"}, {"method": "HSEsol", "program": "our DFT code", "values": {"volume": 23.51, "a": 6.559}, "vCPU_hours": 1.8, "longest_run": "Our DFT code, HSEsol single point (3 atoms, 7×7×7 k-mesh, spin-polarised): 2.6 min on 16 vCPUs (Intel Xeon)"}, {"method": "PBE0", "program": "our DFT code", "values": {"volume": 24.16, "a": 6.619}, "vCPU_hours": 7.1, "longest_run": "Our DFT code, PBE0 single point (3 atoms, 7×7×7 k-mesh, spin-polarised): 8.9 min on 16 vCPUs (AMD EPYC)"}, {"method": "r²SCAN0", "program": "our DFT code", "values": {"volume": 23.87, "a": 6.591}, "vCPU_hours": 3.9, "longest_run": "Our DFT code, r²SCAN0 single point (3 atoms, 7×7×7 k-mesh, spin-polarised): 6.2 min on 16 vCPUs (AMD EPYC)"}, {"method": "r²SCANh", "program": "our DFT code", "values": {"volume": 24.04, "a": 6.608}, "vCPU_hours": 0.92, "longest_run": "Our DFT code, r²SCANh relaxation (3 atoms, 7×7×7 k-mesh, 4 steps): 70 s on 16 vCPUs (AMD EPYC)"}]}, "without_a_value": [{"methods": ["revTPSS in VASP"], "why": "Our set-up doesn't run it."}]}